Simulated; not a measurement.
{"material": "amorphous SiO₂/largely crystalline HfO₂ with an oxide layer of 50% Ga and 50% Sn", "family": "dipole layers between amorphous silica and largely crystalline hafnia", "design": {"dopant": "Sn", "codopant": "Ga", "share": 50}, "added_cations_1e14_per_cm2": {"Ga": 3.63, "Sn": 3.63}, "method": "Learned potentials made this structure. NEP89 quenched the two films, and PET-MAD relaxed them, and then, with every mass set to 25 u, melted the middle of the stack at 5000 K, held it at 3200 K for 4.5 ps, cooled it to 1400 K in 9 ps and then to 100 K, and relaxed it. r²SCAN at 500 eV (PAW, Γ point, dipole correction) then relaxed it for up to 12 steps, towards 0.12 eV/Å. Atoms tagged 0 stayed where the potentials put them, and those tagged 2 moved as one body. The undoped stacks' and crystalline oxides' values were calculated beforehand in the DFT code, with the same PAW files. A threshold shift is the vacuum step of a blank, which is the same stack with a layer of HfO₂, less this stack's.", "check_against_measurements": "This method missed its check: for six elements, differences between mean shifts were 0.32 V off, where 0.25 was allowed and predicting no change gives 0.44. That supports a large change's direction, and not its size. The other quantities are unchecked. No measured shift was compared for Ga. No measured shift was compared for Sn.", "limits": "There is no silicon channel, gate metal or fixed charge, and the layer was put at the interface by hand. The potentials have no explicit long-range electrostatics. PET-MAD's energies favour large dipoles more than r²SCAN's do, so it probably exaggerates differences between layers. The slab's free faces can set its gap. The melt's height is fixed by an assumed volume for each oxide, which the added thickness mostly repeats.", "note": "This is one small glass. Its step scatters from glass to glass by 0.6 to 1.2 V, depending on the layer, so only the mean of many is a prediction. A state's shares are as the DFT code divides it among the atoms, and another division would give other shares.", "zero_of_the_shifts": "The blank only adds HfO₂ to HfO₂, which should shift nothing, yet its vacuum step lies 0.26 ± 0.05 V from that of the stack with no layer, for an unknown cause. So the zero of these shifts is unsure by about that much, and those from the blank were mostly more negative than the measured ones.", "threshold_shift_of_all_cells_V": {"mean": 0.035, "standard_error": 0.071, "cells": 122, "mean_from_the_stack_with_no_layer": 0.296}, "r2SCAN": {"vacuum_step_hafnia_less_silica_eV": -1.762, "slab_gap_eV": 3.042, "highest_filled_state_shares": {"O": 0.95, "Si": 0.0, "Hf": 0.03, "Ga": 0.01, "Sn": 0.01}, "lowest_empty_state_shares": {"O": 0.57, "Si": 0.05, "Hf": 0.02, "Ga": 0.02, "Sn": 0.34}, "threshold_shift_V": 0.671, "largest_force_left_eV_per_angstrom": 0.53, "dopants": {"Ga": {"effective_coordination_number": 3.85, "oxygen_bond_angstrom": 1.845, "share_of_its_oxygens_on_Si": 0.2, "share_of_its_oxygens_on_Hf": 0.6}, "Sn": {"effective_coordination_number": 5.14, "oxygen_bond_angstrom": 2.033, "share_of_its_oxygens_on_Si": 0.37, "share_of_its_oxygens_on_Hf": 0.53}}, "Si_O_Si_bridges": 43, "oxygens_on_one_Si": 10, "O_O_bonds": 0}, "structure_from_the_learned_potentials": {"cell_angstrom": [10.5, 10.5, 29.0], "elements": "O O O Si O O Si Si O O O O O O Si O O Si Si O O O Si O O Si Si Si Si O O O Si Si O O O O O O O O O Si O Si O O O O O O Si Si Si O Si O Si O Si O O Si O Si Si O O O O O O O Hf Hf O O O Hf O O O Hf O Hf Hf O O O O Hf O Hf O O Hf O Hf O Hf O O Hf O Hf O O O O O O Hf O O O O Hf Hf Hf O O O O O Hf O Hf O O O Hf Hf Hf O O Hf O Hf O O O O O Ga O Ga O O O O Sn O O Sn O O O O O O Ga O Sn Ga Sn", "tags": "0101010001001100011110011111000000101000011100110011001110000000111100112121111221111222211111112111122221221222211122112221111212112112212211211111111111111111111111", "positions_angstrom": [[1.491, 1.993, 8.886], [2.033, 4.156, 10.232], [9.067, 2.102, 5.38], [4.357, 9.144, 13.692], [9.126, 8.83, 7.538], [2.371, 6.631, 9.651], [10.117, 4.784, 8.262], [3.852, 3.66, 6.549], [1.049, 8.034, 7.604], [4.25, 10.036, 15.086], [8.272, 7.332, 5.537], [5.706, 0.946, 8.107], [7.452, 2.18, 9.768], [0.257, 10.191, 8.941], [5.2, 6.271, 7.164], [8.322, 10.027, 5.342], [3.523, 3.583, 8.109], [0.709, 0.926, 9.85], [2.788, 5.504, 10.746], [0.268, 4.106, 12.53], [8.898, 8.921, 12.138], [2.605, 4.09, 5.637], [10.39, 8.672, 8.54], [1.721, 0.317, 10.947], [9.636, 6.408, 11.915], [8.506, 2.343, 10.973], [6.765, 2.35, 13.482], [9.812, 4.846, 11.476], [1.323, 4.971, 6.011], [8.034, 4.657, 5.734], [4.728, 7.453, 6.158], [4.507, 6.543, 8.611], [7.152, 0.854, 8.858], [3.943, 8.838, 6.454], [3.4, 8.698, 10.489], [4.949, 4.838, 6.459], [10.074, 4.82, 9.857], [9.481, 3.463, 7.558], [6.614, 1.457, 5.661], [8.233, 0.871, 7.639], [0.058, 4.29, 5.272], [7.171, 10.137, 9.96], [4.319, 4.894, 11.039], [3.472, 7.724, 9.167], [1.112, 4.947, 7.639], [1.286, 8.006, 5.992], [9.915, 1.638, 10.587], [3.834, 2.378, 10.452], [4.82, 10.1, 6.027], [6.773, 6.34, 7.425], [8.491, 3.85, 11.525], [9.957, 7.868, 9.844], [9.26, 3.594, 5.94], [5.319, 1.043, 6.517], [2.73, 2.975, 9.372], [5.986, 5.244, 17.997], [4.312, 3.373, 11.675], [9.29, 6.03, 7.622], [9.034, 8.709, 5.913], [0.013, 8.662, 5.264], [8.076, 6.075, 6.541], [2.578, 8.879, 5.603], [1.52, 6.485, 5.514], [8.101, 0.973, 6.016], [6.392, 1.018, 14.297], [2.311, 9.399, 11.5], [10.011, 7.926, 11.461], [0.982, 8.498, 11.86], [3.565, 8.89, 8.033], [4.25, 2.17, 6.121], [5.692, 2.852, 12.356], [7.859, 1.484, 12.323], [6.967, 5.285, 23.03], [4.602, 7.937, 16.701], [4.255, 5.522, 23.13], [1.644, 6.897, 18.372], [4.772, 2.832, 15.791], [0.139, 7.146, 19.916], [3.983, 7.625, 14.06], [4.371, 1.62, 23.169], [8.279, 0.171, 23.172], [3.198, 9.785, 12.769], [7.723, 3.832, 19.89], [9.607, 8.878, 19.404], [8.283, 7.93, 16.184], [7.036, 7.213, 22.344], [1.473, 3.478, 21.561], [5.333, 7.235, 23.563], [0.052, 3.403, 23.149], [1.989, 7.48, 16.262], [0.073, 8.324, 17.644], [3.727, 6.454, 15.659], [8.132, 7.2, 18.736], [8.084, 1.958, 18.889], [8.287, 1.253, 20.783], [3.194, 5.633, 17.629], [9.629, 8.993, 22.965], [2.746, 8.71, 18.45], [4.368, 5.331, 19.231], [9.827, 2.51, 18.36], [1.054, 1.594, 18.984], [8.095, 7.971, 23.736], [8.382, 6.095, 21.199], [9.245, 5.022, 22.724], [5.762, 1.869, 21.736], [10.374, 8.085, 15.701], [2.785, 2.029, 22.088], [4.965, 5.309, 21.315], [0.505, 10.209, 19.836], [2.401, 4.935, 22.567], [3.05, 10.412, 23.329], [8.554, 8.926, 21.255], [6.457, 3.791, 21.582], [5.733, 5.828, 15.644], [3.352, 9.169, 21.05], [2.839, 0.83, 19.819], [10.328, 6.682, 23.21], [4.244, 8.849, 22.799], [6.454, 7.18, 17.247], [4.485, 9.128, 19.429], [4.702, 3.57, 23.644], [5.563, 10.43, 23.29], [8.09, 3.209, 22.628], [9.426, 10.245, 15.41], [8.286, 4.747, 16.996], [9.068, 5.558, 19.344], [1.479, 0.631, 17.235], [9.456, 1.714, 22.506], [2.467, 4.738, 14.976], [0.277, 0.265, 23.117], [4.838, 3.332, 19.564], [10.075, 4.606, 16.224], [6.899, 0.029, 21.664], [2.794, 9.512, 16.571], [10.498, 4.913, 21.08], [2.948, 7.263, 23.025], [1.758, 0.133, 21.596], [5.307, 7.349, 19.104], [1.364, 6.74, 21.818], [5.869, 8.684, 21.396], [0.394, 1.785, 21.058], [1.87, 3.32, 19.591], [0.906, 8.709, 21.932], [5.729, 0.278, 19.759], [8.203, 9.758, 16.665], [4.181, 0.47, 17.622], [4.409, 1.599, 19.264], [6.434, 9.714, 16.807], [6.814, 2.161, 17.248], [0.21, 5.385, 17.972], [2.243, 6.058, 12.144], [5.522, 0.851, 16.135], [10.313, 6.183, 15.081], [8.602, 10.401, 18.377], [7.278, 9.971, 11.931], [2.632, 6.33, 20.092], [10.327, 2.809, 15.506], [7.28, 3.5, 14.461], [3.241, 3.404, 12.917], [1.289, 9.541, 15.149], [5.806, 9.191, 12.893], [3.233, 3.008, 14.805], [2.282, 1.529, 14.717], [6.486, 4.038, 16.315], [1.798, 4.715, 13.236], [0.553, 0.975, 15.458]]}, "structure_after_r2SCAN": {"cell_angstrom": [10.5, 10.5, 29.0], "elements": "O O O Si O O Si Si O O O O O O Si O O Si Si O O O Si O O Si Si Si Si O O O Si Si O O O O O O O O O Si O Si O O O O O O Si Si Si O Si O Si O Si O O Si O Si Si O O O O O O O Hf Hf O O O Hf O O O Hf O Hf Hf O O O O Hf O Hf O O Hf O Hf O Hf O O Hf O Hf O O O O O O Hf O O O O Hf Hf Hf O O O O O Hf O Hf O O O Hf Hf Hf O O Hf O Hf O O O O O Ga O Ga O O O O Sn O O Sn O O O O O O Ga O Sn Ga Sn", "tags": "0101010001001100011110011111000000101000011100110011001110000000111100112121111221111222211111112111122221221222211122112221111212112112212211211111111111111111111111", "positions_angstrom": [[1.491, 1.993, 8.886], [2.037, 4.097, 10.26], [9.067, 2.102, 5.38], [4.37, 8.682, 13.54], [9.126, 8.83, 7.538], [2.374, 6.573, 9.674], [10.117, 4.784, 8.262], [3.852, 3.66, 6.549], [1.049, 8.034, 7.604], [4.356, 9.537, 14.962], [8.272, 7.332, 5.537], [5.706, 0.946, 8.107], [7.498, 2.234, 9.66], [0.318, 10.157, 8.975], [5.2, 6.271, 7.164], [8.322, 10.027, 5.342], [3.523, 3.583, 8.109], [0.764, 0.912, 9.861], [2.763, 5.451, 10.792], [0.282, 4.124, 12.552], [8.775, 8.9, 12.088], [2.605, 4.09, 5.637], [10.39, 8.672, 8.54], [1.733, 0.307, 11.017], [9.6, 6.395, 11.914], [8.571, 2.354, 10.844], [6.854, 2.158, 13.135], [9.832, 4.838, 11.467], [1.323, 4.971, 6.011], [8.034, 4.657, 5.734], [4.728, 7.453, 6.158], [4.507, 6.543, 8.611], [7.152, 0.854, 8.858], [3.943, 8.838, 6.454], [3.299, 8.697, 10.426], [4.949, 4.838, 6.459], [10.12, 4.841, 9.853], [9.481, 3.463, 7.558], [6.614, 1.457, 5.661], [8.233, 0.871, 7.639], [0.058, 4.29, 5.272], [7.114, 10.175, 9.987], [4.314, 4.902, 11.014], [3.437, 7.692, 9.148], [1.112, 4.947, 7.639], [1.286, 8.006, 5.992], [9.985, 1.679, 10.503], [3.92, 2.355, 10.341], [4.82, 10.1, 6.027], [6.773, 6.34, 7.425], [8.529, 3.84, 11.453], [9.905, 7.846, 9.814], [9.26, 3.594, 5.94], [5.319, 1.043, 6.517], [2.743, 2.957, 9.36], [6.219, 4.412, 17.839], [4.374, 3.353, 11.565], [9.29, 6.03, 7.622], [9.034, 8.709, 5.913], [0.013, 8.662, 5.264], [8.076, 6.075, 6.541], [2.578, 8.879, 5.603], [1.52, 6.485, 5.514], [8.101, 0.973, 6.016], [6.268, 0.678, 13.58], [2.238, 9.32, 11.49], [9.894, 7.924, 11.43], [0.866, 8.491, 11.838], [3.565, 8.89, 8.033], [4.25, 2.17, 6.121], [5.838, 2.959, 12.171], [7.985, 1.438, 12.115], [7.224, 4.533, 22.884], [5.189, 7.356, 16.784], [4.511, 4.77, 22.984], [1.949, 6.268, 18.23], [4.991, 2.376, 15.42], [0.394, 6.433, 19.759], [4.138, 7.163, 14.027], [4.628, 0.867, 23.024], [8.535, -0.582, 23.026], [3.136, 9.413, 12.799], [7.983, 3.107, 19.746], [9.808, 8.181, 19.218], [8.611, 7.334, 16.11], [7.293, 6.46, 22.198], [1.729, 2.726, 21.415], [5.59, 6.483, 23.417], [0.309, 2.65, 23.004], [2.346, 6.996, 16.183], [0.396, 7.704, 17.526], [4.102, 5.992, 15.616], [8.457, 6.443, 18.633], [8.238, 1.246, 18.718], [8.516, 0.51, 20.617], [3.501, 5.065, 17.504], [9.886, 8.24, 22.819], [3.098, 8.056, 18.351], [4.621, 4.548, 19.104], [9.986, 1.787, 18.247], [1.257, 0.926, 18.87], [8.352, 7.218, 23.591], [8.638, 5.343, 21.053], [9.502, 4.27, 22.578], [6.019, 1.117, 21.591], [10.746, 7.612, 15.581], [3.042, 1.277, 21.942], [5.222, 4.557, 21.169], [0.686, 9.502, 19.682], [2.657, 4.183, 22.421], [3.306, 9.659, 23.183], [8.811, 8.174, 21.109], [6.713, 3.039, 21.436], [6.036, 5.241, 15.503], [3.629, 8.446, 20.906], [3.024, 0.131, 19.652], [10.585, 5.93, 23.064], [4.501, 8.097, 22.654], [6.902, 6.304, 17.171], [4.844, 8.197, 19.342], [4.959, 2.817, 23.498], [5.819, 9.678, 23.144], [8.346, 2.457, 22.482], [9.813, 9.64, 15.314], [8.483, 4.354, 16.678], [9.428, 4.821, 19.271], [1.699, 0.08, 17.097], [9.713, 0.962, 22.361], [2.718, 4.438, 14.932], [0.534, -0.488, 22.971], [5.11, 2.543, 19.468], [10.294, 4.11, 15.99], [7.155, -0.723, 21.518], [3.056, 9.066, 16.546], [10.764, 4.178, 20.926], [3.205, 6.51, 22.88], [2.015, -0.619, 21.45], [5.679, 6.416, 19.106], [1.621, 5.988, 21.672], [6.126, 7.931, 21.251], [0.637, 1.057, 20.919], [2.095, 2.647, 19.441], [1.163, 7.956, 21.787], [5.94, -0.553, 19.556], [8.407, 9.181, 16.395], [4.452, 0.044, 17.348], [4.637, 0.821, 19.091], [6.788, 9.44, 15.81], [7.044, 1.589, 17.022], [0.485, 4.741, 17.74], [2.224, 6.033, 12.185], [5.638, 0.455, 15.732], [10.805, 5.681, 14.798], [8.674, 9.647, 18.189], [7.105, 9.908, 11.97], [2.906, 5.638, 19.956], [10.54, 2.284, 15.423], [7.55, 2.943, 14.342], [3.31, 3.232, 12.762], [1.63, 9.038, 15.061], [5.701, 8.737, 12.597], [3.362, 2.723, 14.495], [2.528, 1.171, 14.626], [6.711, 3.415, 16.121], [1.613, 4.94, 13.469], [0.847, 0.476, 15.291]]}, "run_times": ["melt and quench of 2 cells with the learned potential PET-MAD, 64 runs (166 atoms): 2,485 to 5,979 s each on 4 vCPUs (AMD EPYC, Intel Xeon).", "r²SCAN relaxation, 128 runs (166 atoms): 150 to 1,558 s each on 16 vCPUs (AMD EPYC, Intel Xeon).", "HSE06 single point, 4 runs (166 atoms): 434 to 637 s each on 16 vCPUs (AMD EPYC)."]}